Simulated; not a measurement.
{"formula": "CdZnSeS", "space_group": "R3m", "property": "Seebeck coefficient against doping and temperature", "of": {"carriers": "holes"}, "method": {"name": "Boltzmann equation at a constant relaxation time, on r²SCAN's bands with spin–orbit coupling", "program": "The DFT code and BoltzTraP2 26.3.1", "known_error": "In our tests on 18 doped crystals with gaps under 1 eV in r²SCAN, it missed 76 measured coefficients by 24 μV/K in the median, and nine in ten by under 100."}, "notes": ["BoltzTraP2 interpolated the bands from 117 k-points that symmetry leaves distinct, and misses further points near the edges by about 1 meV.", "Each mass is that of one parabolic band with as many holes and the same conductivity or Seebeck coefficient.", "The values without an axis are for grains of all orientations side by side.", "While one sign of carrier conducts, the coefficient depends on how the relaxation time changes with energy, and not on its length. The second set of values has scattering in proportion to the density of states, which in doped crystals missed measurements by more, nearly always falling short, and sometimes had the wrong sign.", "Doping only moves the Fermi level in the static crystal's bands, which is crude at 10²¹ per cm³. Phonon drag and polarons are left out, and whether the crystal can be so doped or so heated isn't calculated.", "The remaining notes are on the crystal's structure and ground state.", "The gap in r²SCAN is typically 20 to 30% too narrow, by our tests."], "caution": "Some of these results are doubtful; see the notes after them.", "structure": {"cell": {"a": 4.045, "c": 20.293}, "sites": [["Cd", "3a", 0, 0, 0], ["Zn", "3a", 0, 0, 0.4908], ["Se", "3a", 0, 0, 0.6111], ["S", "3a", 0, 0, 0.1246]], "relaxed_in": "r²SCAN", "starting_structure": "a calculated one from the Alexandria database"}, "values": {"net_doping_per_cm3": [1e+18, 1e+19, 1e+20, 1e+21], "seebeck_coefficient_microvolt_per_K": {"300 K": [438, 249, 112, 47], "600 K": [573, 378, 204, 88], "900 K": [629, 457, 270, 122]}, "seebeck_coefficient_with_scattering_by_density_of_states_microvolt_per_K": {"300 K": [353, 166, 34, 25], "600 K": [470, 275, 107, 47], "900 K": [266, 348, 171, 69]}, "seebeck_coefficient_by_axis_microvolt_per_K": {"a": {"300 K": [437, 248, 112, 47], "600 K": [573, 378, 205, 89], "900 K": [637, 457, 270, 122]}, "c": {"300 K": [451, 261, 110, 41], "600 K": [569, 373, 194, 79], "900 K": [506, 447, 260, 125]}}, "conductivity_over_relaxation_time_1e18_per_ohm_m_s": {"300 K": [0.051, 0.48, 3.5, 23], "600 K": [0.035, 0.34, 3.1, 23], "900 K": [0.029, 0.29, 2.7, 23]}, "conductivity_over_relaxation_time_by_axis_1e18_per_ohm_m_s": {"a": {"300 K": [0.072, 0.68, 5.0, 33], "600 K": [0.05, 0.49, 4.3, 33], "900 K": [0.042, 0.41, 3.9, 33]}, "c": {"300 K": [0.0079, 0.077, 0.62, 3.3], "600 K": [0.0057, 0.056, 0.5, 3.3], "900 K": [0.005, 0.045, 0.43, 3.2]}}, "undoped_seebeck_coefficient_microvolt_per_K": {"600 K": -572, "900 K": -402}, "undoped_seebeck_coefficient_with_scattering_by_density_of_states_microvolt_per_K": {"600 K": -839, "900 K": -566}, "undoped_seebeck_coefficient_by_axis_microvolt_per_K": {"a": {"600 K": -462, "900 K": -324}, "c": {"600 K": -859, "900 K": -601}}, "undoped_conductivity_over_relaxation_time_1e18_per_ohm_m_s": {"600 K": 0.00021, "900 K": 0.01}, "undoped_conductivity_over_relaxation_time_by_axis_1e18_per_ohm_m_s": {"a": {"600 K": 0.00023, "900 K": 0.011}, "c": {"600 K": 0.00017, "900 K": 0.0086}}, "undoped_carriers_of_each_sign_per_cm3": {"600 K": 1000000000000000.0, "900 K": 5.5e+16}, "fermi_level_below_the_valence_band_top_eV": {"300 K": [-0.07, 0.0, 0.09, 0.28], "600 K": [-0.21, -0.09, 0.05, 0.27], "900 K": [-0.38, -0.2, -0.01, 0.25]}, "conductivity_mass_in_electron_masses": {"300 K": [0.56, 0.59, 0.8, 1.2], "600 K": [0.81, 0.82, 0.92, 1.2], "900 K": [0.98, 0.98, 1.0, 1.2]}, "seebeck_mass_in_electron_masses": {"300 K": [0.65, 0.67, 0.89, 1.6], "600 K": [0.93, 0.94, 1.1, 1.6], "900 K": [1.2, 1.2, 1.2, 1.5]}, "highest_power_factor_over_relaxation_time_1e10_W_per_m_K2_s": {"300 K": 5.1, "600 K": 18, "900 K": 34}, "doping_at_that_power_factor_per_cm3": {"300 K": 1e+21, "600 K": 1e+21, "900 K": 1e+21}, "seebeck_coefficient_at_that_power_factor_microvolt_per_K": {"300 K": 47, "600 K": 88, "900 K": 122}, "with_a_coefficient_of_at_least_100_microvolt_per_K": {"highest_power_factor_over_relaxation_time_1e10_W_per_m_K2_s": {"300 K": 4.5, "600 K": 18}, "doping_at_that_power_factor_per_cm3": {"300 K": 1e+20, "600 K": 7e+20}, "seebeck_coefficient_at_that_power_factor_microvolt_per_K": {"300 K": 100, "600 K": 101}}, "gap_of_these_bands_eV": 0.99}, "ground_state": {"method": "r²SCAN", "program": "dft", "energy_above_hull_meV_per_atom": 86, "magnetic_order": "none"}, "notes_on_the_results": {"notes": ["The undoped crystal's own electrons and holes change the coefficient by 10 μV/K or more up to 10¹⁸ per cm³ at 900 K, and the second set's often at heavier doping and lower temperature too. Those values hang on the gap, and on giving electrons and holes the same relaxation time. r²SCAN usually makes a gap too narrow. HSE06 gives these bands a gap of 1.49 eV.", "The bands have a gap of 0.99 eV, against a gap of 1.11 eV without spin–orbit coupling.", "Within 0.3 eV of their top, the valence bands have maxima at Γ (one valley) and at Γ (one valley, 0.21 eV lower).", "The undoped values hang on the gap, and the coefficient above all on the assumption that electrons and holes have the same relaxation time. At 600 and 900 K they hold only for a perfect crystal, since a real one's defects can outnumber so few carriers. At 600 K the coefficient can be tens of μV/K off, since the sums count no state over 18 kT from the Fermi level. At 300 K the gap is too wide for the sums to give them.", "The highest power factor is sought among the dopings of 10¹⁷ to 10²¹ per cm³ that give the coefficient the carriers' own sign, and leave the Fermi level within 0.5 eV of the gap. At 300, 600 and 900 K it is still rising at one of those limits. At 300 and 600 K its coefficient is under 100 μV/K in size, so the carriers' own conduction of heat would leave a poor thermoelectric."]}, "run_times": {"this_property": ["r²SCAN+SOC single point with band energies, 4 runs (4 atoms, 108 k-points): from 10 s (bands at 3 k-points) to 30 s (bands at 52 k-points) on 4 vCPUs, summing to 69 s.", "BoltzTraP2, band interpolation and Boltzmann transport (4 atoms, 8 bands, 117 irreducible k-points): 15 s on 4 vCPUs (AMD EPYC).", "BoltzTraP2, band interpolation and search for valleys (4 atoms, 8 bands, 117 irreducible k-points): 13 s on 4 vCPUs (AMD EPYC).", "Together these used 6.5 vCPU-minutes."]}}